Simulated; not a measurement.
{"material": "amorphous Ga₂Zr₂O₇ on InGaAs₂", "family": "amorphous insulators on silicon, germanium and other cubic channels", "design": {"channel": "InGaAs2", "host": "Ga", "guest": "Zr", "share": 0.5, "nitrogen": 0}, "what": "one periodic stack of amorphous Ga₂Zr₂O₇ and InGaAs₂(001), with two interfaces", "formula": "Ga52In24Zr28As40O110", "method": "A stack is periodic, with two abrupt interfaces on InGaAs₂(001), and has no native oxide, interlayer, hydrogen or fixed charge. Both of the channel's faces end in Ga and In. The insulator has just enough extra anions to take the electrons of the faces' cut bonds. The channel is an unstrained, ordered cell of eight atoms, and not a random alloy. The insulator was melted and quenched between the faces by the learned potential PET-MAD, with every mass set to 25 u, under restraints that keep the channel whole, its back bonds free of anions, the anions apart and the film unpolarised. Then r²SCAN relaxed it for up to about eight steps at one k-point, with the channel's inner planes held, and lined up the two sides by the potentials at their atoms. The insulator's edges are medians over 6 cells of the glass alone, which PET-MAD quenched and r²SCAN relaxed. They are from PBE0 with 1/ε∞ of exact exchange, in one snapshot of PET-MAD's zero-point and 300 K vibrations. The channel's edges are HSE06's at r²SCAN's lattice, with the valence edge raised as spin–orbit coupling raises r²SCAN's. The code is our DFT code, but for the channel's lattice and spin–orbit shift and the glass's ε∞, which are VASP's.", "check_against_measurements": {"summary": "This method failed its check, against internal photoemission from one group on 12 channels and photoemission from seven groups on silicon. Between channels, a change in the insulator's conduction edge over the channel's valence edge was 0.68 eV off (root mean square), where 0.5 was allowed and predicting no change gives 0.70. A change of insulator was 0.69 eV off for electrons, against 0.64, and 0.87 for holes, against 0.92. Without silica, both were about twice as far off as predicting no change. Against internal photoemission, the conduction edges of insulators other than silica lay 0.5 eV too low on silicon, on average, and 0.5 eV too high on germanium. Barriers for holes were 0.7 eV too high on average, and Al₂O₃'s and HfO₂'s on silicon 0.9 to 2.3 eV too high. Nine of the alloy channels weren't compared, SiGe among them. The channel's gap, which the barrier for electrons subtracts, is unchecked, as are the density, the permittivity and the bonds.", "properties": {}}, "caveats": ["The potential feels no long-range field, and it sets where the ions near the interface end up, and so the interface's dipole. Melting eight pairs again in r²SCAN moved their mean barriers by up to 0.7 eV, and the standard errors leave that out.", "A stack has a gap if r²SCAN gives it over 0.3 eV at its one k-point. The others are averaged in, and the mean is unsound if they are the majority.", "By our own rule, a cell is partly crystallised if its cations' strongest Bragg peak is over half a perfect crystal's. Glassy ones have 0.15 to 0.4 of it, and some lie between.", "The hybrid's gaps of these glasses can miss those of real films by about 2 eV either way. Silica's is 9.9 eV against a measured 8.9 (Afanas'ev and Stesmans, 2000)."], "this_stack": {"electron_barrier_ev": 2.056, "hole_barrier_ev": 3.071, "r2scan_gap_at_one_k_point_ev": 1.392}, "mean_of_all_stacks": {"electron_barrier_ev": 2.18, "hole_barrier_ev": 2.948, "percent_with_a_gap": 100.0}, "partly_crystallised": false, "strongest_bragg_peak_of_the_cations": 0.222, "mean_atom_of_the_channel_faces": {"bonds_to_insulator_anions": 2.312, "bonds_to_insulator_cations": 0.312, "bonds_along_the_face": 0.0, "share_with_under_four_bonds": 0.0}, "largest_force_left_ev_angstrom": 0.106, "quench_ps": 13.8, "structure_from_learned_potential": {"lattice_angstrom": [[11.782, 0.0, 0.0], [0.0, 11.782, 0.0], [0.0, 0.0, 32.607]], "sites_fractional": [["Ga", 0.0583, 0.0378, 0.4526], ["In", 0.2608, 0.2877, 0.4491], ["Ga", 0.9767, 0.4972, 0.4443], ["In", 0.22, 0.7033, 0.4599], ["Ga", 0.5193, 0.0337, 0.4724], ["In", 0.7656, 0.2498, 0.4594], ["Ga", 0.5052, 0.4788, 0.4414], ["In", 0.7022, 0.7167, 0.4456], ["As", 0.1089, 0.3819, 0.403], ["As", 0.396, 0.1359, 0.4124], ["As", 0.131, 0.8708, 0.4126], ["As", 0.3818, 0.6231, 0.4087], ["As", 0.6311, 0.3558, 0.404], ["As", 0.9006, 0.1279, 0.4104], ["As", 0.6, 0.8889, 0.4138], ["As", 0.8739, 0.6355, 0.404], ["Ga", 0.9988, 0.2487, 0.3603], ["In", 0.2626, 0.0065, 0.3654], ["Ga", 0.0036, 0.7578, 0.3627], ["In", 0.2513, 0.5033, 0.36], ["Ga", 0.5012, 0.2452, 0.3615], ["In", 0.7525, 0.0003, 0.3657], ["Ga", 0.496, 0.7567, 0.3637], ["In", 0.7488, 0.4976, 0.3602], ["As", 0.1151, 0.125, 0.3162], ["As", 0.385, 0.375, 0.3162], ["As", 0.1151, 0.625, 0.3162], ["As", 0.385, 0.875, 0.3162], ["As", 0.6151, 0.125, 0.3162], ["As", 0.885, 0.375, 0.3162], ["As", 0.6151, 0.625, 0.3162], ["As", 0.885, 0.875, 0.3162], ["Ga", 0.0, 0.0, 0.271], ["In", 0.25, 0.25, 0.271], ["Ga", 0.0, 0.5, 0.271], ["In", 0.25, 0.75, 0.271], ["Ga", 0.5, 0.0, 0.271], ["In", 0.75, 0.25, 0.271], ["Ga", 0.5, 0.5, 0.271], ["In", 0.75, 0.75, 0.271], ["As", 0.1151, 0.375, 0.2258], ["As", 0.385, 0.125, 0.2258], ["As", 0.1151, 0.875, 0.2258], ["As", 0.385, 0.625, 0.2258], ["As", 0.6151, 0.375, 0.2258], ["As", 0.885, 0.125, 0.2258], ["As", 0.6151, 0.875, 0.2258], ["As", 0.885, 0.625, 0.2258], ["Ga", 0.0, 0.25, 0.1807], ["In", 0.25, 0.0, 0.1807], ["Ga", 0.0, 0.75, 0.1807], ["In", 0.25, 0.5, 0.1807], ["Ga", 0.5, 0.25, 0.1807], ["In", 0.75, 0.0, 0.1807], ["Ga", 0.5, 0.75, 0.1807], ["In", 0.75, 0.5, 0.1807], ["As", 0.1151, 0.125, 0.1355], ["As", 0.385, 0.375, 0.1355], ["As", 0.1151, 0.625, 0.1355], ["As", 0.385, 0.875, 0.1355], ["As", 0.6151, 0.125, 0.1355], ["As", 0.885, 0.375, 0.1355], ["As", 0.6151, 0.625, 0.1355], ["As", 0.885, 0.875, 0.1355], ["Ga", 0.0029, 0.9951, 0.0919], ["In", 0.2584, 0.248, 0.0885], ["Ga", 0.0064, 0.4978, 0.0917], ["In", 0.2556, 0.7453, 0.0873], ["Ga", 0.4967, 0.0038, 0.0903], ["In", 0.7605, 0.2372, 0.0906], ["Ga", 0.4973, 0.5037, 0.088], ["In", 0.7469, 0.7532, 0.0894], ["As", 0.1192, 0.3766, 0.0451], ["As", 0.3945, 0.1278, 0.0408], ["As", 0.1225, 0.8839, 0.0461], ["As", 0.3747, 0.6147, 0.0356], ["As", 0.6219, 0.3683, 0.0487], ["As", 0.8902, 0.1066, 0.0444], ["As", 0.6119, 0.8826, 0.0456], ["As", 0.8933, 0.6259, 0.0459], ["Ga", 0.0178, 0.2305, 0.0039], ["In", 0.234, 0.0256, 0.9956], ["Ga", 0.0189, 0.7423, 0.0037], ["In", 0.2127, 0.4941, 0.9844], ["Ga", 0.536, 0.239, 0.9955], ["In", 0.7413, 0.0006, 0.9946], ["Ga", 0.5019, 0.755, 0.0003], ["In", 0.8022, 0.4484, 0.0141], ["O", 0.9947, 0.5572, 0.7712], ["O", 0.9604, 0.3913, 0.7122], ["O", 0.0663, 0.8133, 0.7319], ["O", 0.1787, 0.2606, 0.695], ["O", 0.4727, 0.5414, 0.5372], ["O", 0.2982, 0.9318, 0.7277], ["O", 0.1276, 0.8313, 0.8105], ["O", 0.1748, 0.136, 0.4765], ["O", 0.5828, 0.506, 0.6523], ["O", 0.6279, 0.1453, 0.4878], ["O", 0.3403, 0.2357, 0.5396], ["Ga", 0.5103, 0.6428, 0.8477], ["Ga", 0.3334, 0.9617, 0.6734], ["O", 0.1896, 0.6653, 0.6699], ["O", 0.8821, 0.4019, 0.4741], ["Ga", 0.5182, 0.1911, 0.8541], ["Zr", 0.5924, 0.7407, 0.7445], ["Ga", 0.0448, 0.7092, 0.777], ["Ga", 0.723, 0.1504, 0.9202], ["Ga", 0.8929, 0.6332, 0.5881], ["Zr", 0.0243, 0.2015, 0.7135], ["O", 0.4185, 0.9388, 0.8728], ["Ga", 0.6777, 0.6254, 0.637], ["O", 0.2159, 0.6669, 0.7719], ["O", 0.1779, 0.9253, 0.653], ["Zr", 0.3558, 0.4054, 0.5335], ["O", 0.606, 0.7475, 0.6631], ["Ga", 0.8734, 0.89, 0.9225], ["O", 0.071, 0.5948, 0.4766], ["Ga", 0.1492, 0.7852, 0.9389], ["Ga", 0.8514, 0.389, 0.5305], ["O", 0.4908, 0.9988, 0.6964], ["O", 0.6241, 0.1057, 0.7509], ["Zr", 0.6418, 0.7569, 0.9204], ["O", 0.4257, 0.6959, 0.7088], ["O", 0.4091, 0.3901, 0.4738], ["Zr", 0.5878, 0.4923, 0.9444], ["O", 0.8221, 0.525, 0.8407], ["Ga", 0.1567, 0.576, 0.6221], ["O", 0.7491, 0.4653, 0.9519], ["O", 0.72, 0.9491, 0.8198], ["Zr", 0.1522, 0.9577, 0.7647], ["O", 0.1127, 0.2374, 0.8763], ["O", 0.0822, 0.0508, 0.7224], ["O", 0.154, 0.7902, 0.8844], ["O", 0.8354, 0.7801, 0.5866], ["O", 0.3961, 0.6304, 0.6144], ["O", 0.4282, 0.3762, 0.5926], ["O", 0.693, 0.3132, 0.688], ["O", 0.6517, 0.1138, 0.6605], ["Zr", 0.6329, 0.9405, 0.6637], ["O", 0.4405, 0.2738, 0.6639], ["O", 0.2692, 0.0341, 0.5712], ["Zr", 0.2332, 0.2139, 0.9186], ["O", 0.5002, 0.8405, 0.9495], ["O", 0.9406, 0.9247, 0.87], ["O", 0.843, 0.189, 0.8118], ["Ga", 0.9196, 0.4655, 0.6649], ["Zr", 0.778, 0.0666, 0.7737], ["O", 0.3431, 0.0836, 0.9459], ["O", 0.585, 0.9612, 0.5263], ["O", 0.653, 0.1527, 0.9736], ["O", 0.5063, 0.8631, 0.7807], ["O", 0.0587, 0.1709, 0.5684], ["Ga", 0.5651, 0.4241, 0.7892], ["O", 0.5939, 0.6459, 0.9721], ["O", 0.5117, 0.1175, 0.5804], ["O", 0.2466, 0.3652, 0.9434], ["O", 0.2661, 0.872, 0.9589], ["O", 0.8766, 0.3462, 0.631], ["O", 0.0666, 0.4634, 0.6422], ["Ga", 0.8736, 0.3812, 0.9299], ["O", 0.8275, 0.0421, 0.9374], ["Zr", 0.9318, 0.0748, 0.546], ["Ga", 0.8315, 0.8415, 0.836], ["O", 0.8541, 0.1512, 0.7156], ["Zr", 0.5607, 0.1996, 0.7038], ["Ga", 0.6272, 0.4491, 0.7037], ["O", 0.067, 0.0476, 0.8115], ["O", 0.785, 0.975, 0.5479], ["O", 0.7873, 0.7847, 0.8875], ["O", 0.2026, 0.4079, 0.5056], ["O", 0.5075, 0.3512, 0.9572], ["O", 0.9963, 0.9953, 0.5005], ["Zr", 0.8074, 0.1979, 0.654], ["Zr", 0.113, 0.5314, 0.5325], ["O", 0.1266, 0.1596, 0.9712], ["O", 0.2242, 0.4497, 0.743], ["O", 0.7899, 0.1479, 0.5955], ["O", 0.3101, 0.0937, 0.646], ["Ga", 0.2707, 0.104, 0.5191], ["O", 0.5722, 0.7849, 0.8629], ["O", 0.7263, 0.4245, 0.7804], ["O", 0.6908, 0.7138, 0.7919], ["Ga", 0.4499, 0.7344, 0.6521], ["O", 0.0036, 0.1748, 0.6487], ["Zr", 0.7823, 0.3505, 0.8335], ["Zr", 0.4428, 0.9521, 0.568], ["Zr", 0.1464, 0.073, 0.617], ["O", 0.6048, 0.9186, 0.6034], ["O", 0.7091, 0.7257, 0.5088], ["O", 0.2339, 0.5018, 0.5794], ["Ga", 0.9739, 0.5102, 0.8599], ["O", 0.5174, 0.3766, 0.7371], ["Ga", 0.1128, 0.8044, 0.6765], ["Zr", 0.0464, 0.3123, 0.6057], ["O", 0.1065, 0.5736, 0.8452], ["O", 0.0051, 0.9775, 0.5952], ["O", 0.8879, 0.9463, 0.7614], ["O", 0.7485, 0.8439, 0.9596], ["O", 0.0, 0.4023, 0.5546], ["Ga", 0.3865, 0.6625, 0.5556], ["O", 0.8302, 0.2088, 0.5208], ["O", 0.4, 0.8707, 0.6329], ["O", 0.9685, 0.7911, 0.659], ["Zr", 0.6826, 0.8287, 0.5554], ["O", 0.8588, 0.6883, 0.7276], ["Ga", 0.384, 0.9368, 0.9275], ["Zr", 0.8708, 0.8444, 0.7131], ["O", 0.6915, 0.8679, 0.7212], ["Zr", 0.219, 0.6887, 0.839], ["Zr", 0.8052, 0.5951, 0.7777], ["O", 0.0712, 0.2782, 0.7715], ["Ga", 0.9067, 0.8833, 0.6193], ["O", 0.9537, 0.3652, 0.8353], ["O", 0.2903, 0.0243, 0.7965], ["O", 0.9043, 0.3239, 0.9815], ["O", 0.3647, 0.1965, 0.8696], ["O", 0.3625, 0.6482, 0.8625], ["O", 0.6146, 0.5671, 0.4675], ["O", 0.4993, 0.0685, 0.817], ["O", 0.9768, 0.4802, 0.914], ["Zr", 0.2826, 0.6038, 0.7202], ["Zr", 0.4358, 0.018, 0.7595], ["O", 0.4676, 0.7919, 0.551], ["Zr", 0.6532, 0.5556, 0.5296], ["O", 0.1968, 0.0231, 0.8833], ["O", 0.9976, 0.8297, 0.9547], ["O", 0.3896, 0.0076, 0.5058], ["O", 0.6916, 0.391, 0.5318], ["O", 0.8345, 0.5505, 0.5461], ["Zr", 0.6717, 0.1109, 0.5488], ["Ga", 0.3237, 0.0496, 0.851], ["O", 0.6474, 0.6575, 0.5831], ["Ga", 0.5598, 0.9238, 0.8347], ["O", 0.9099, 0.7315, 0.8072], ["O", 0.8092, 0.9422, 0.6592], ["O", 0.3428, 0.4775, 0.6783], ["O", 0.4027, 0.1837, 0.7381], ["O", 0.0507, 0.6371, 0.5843], ["Ga", 0.0672, 0.4308, 0.7531], ["Ga", 0.0919, 0.9323, 0.8573], ["O", 0.5086, 0.5651, 0.799], ["O", 0.5889, 0.3208, 0.8326], ["O", 0.7867, 0.2859, 0.897], ["O", 0.2079, 0.253, 0.6123], ["Ga", 0.4359, 0.4816, 0.6327], ["O", 0.8326, 0.5832, 0.6405], ["O", 0.2547, 0.6605, 0.5224], ["Zr", 0.0262, 0.2091, 0.8265], ["O", 0.5895, 0.5827, 0.8932], ["Zr", 0.3207, 0.319, 0.7102], ["Zr", 0.3781, 0.2124, 0.6063], ["O", 0.6677, 0.5821, 0.7276], ["O", 0.6146, 0.1095, 0.8852], ["O", 0.1335, 0.6577, 0.9738]]}, "structure_after_r2scan": {"lattice_angstrom": [[11.782, 0.0, 0.0], [0.0, 11.782, 0.0], [0.0, 0.0, 32.607]], "sites_fractional": [["Ga", 0.0512, 0.0383, 0.4513], ["In", 0.2538, 0.2864, 0.4494], ["Ga", 0.9727, 0.4952, 0.4431], ["In", 0.2139, 0.7022, 0.4593], ["Ga", 0.5113, 0.0324, 0.4715], ["In", 0.755, 0.2508, 0.4604], ["Ga", 0.4978, 0.4781, 0.4406], ["In", 0.6989, 0.7147, 0.4447], ["As", 0.1053, 0.3799, 0.4025], ["As", 0.3916, 0.1363, 0.4124], ["As", 0.1258, 0.8697, 0.4123], ["As", 0.3774, 0.6253, 0.4087], ["As", 0.6255, 0.3551, 0.4038], ["As", 0.8944, 0.1307, 0.4104], ["As", 0.596, 0.8873, 0.4131], ["As", 0.8716, 0.6356, 0.4036], ["Ga", 0.9961, 0.2471, 0.3601], ["In", 0.2598, 0.0037, 0.3657], ["Ga", 0.0022, 0.7562, 0.3621], ["In", 0.2498, 0.5017, 0.3603], ["Ga", 0.4985, 0.244, 0.3609], ["In", 0.7508, 0.9991, 0.3661], ["Ga", 0.4952, 0.7551, 0.3632], ["In", 0.747, 0.4956, 0.3604], ["As", 0.1151, 0.125, 0.3162], ["As", 0.385, 0.375, 0.3162], ["As", 0.1151, 0.625, 0.3162], ["As", 0.385, 0.875, 0.3162], ["As", 0.6151, 0.125, 0.3162], ["As", 0.885, 0.375, 0.3162], ["As", 0.6151, 0.625, 0.3162], ["As", 0.885, 0.875, 0.3162], ["Ga", 0.0, 0.0, 0.271], ["In", 0.25, 0.25, 0.271], ["Ga", 0.0, 0.5, 0.271], ["In", 0.25, 0.75, 0.271], ["Ga", 0.5, 0.0, 0.271], ["In", 0.75, 0.25, 0.271], ["Ga", 0.5, 0.5, 0.271], ["In", 0.75, 0.75, 0.271], ["As", 0.1151, 0.375, 0.2258], ["As", 0.385, 0.125, 0.2258], ["As", 0.1151, 0.875, 0.2258], ["As", 0.385, 0.625, 0.2258], ["As", 0.6151, 0.375, 0.2258], ["As", 0.885, 0.125, 0.2258], ["As", 0.6151, 0.875, 0.2258], ["As", 0.885, 0.625, 0.2258], ["Ga", 0.0, 0.25, 0.1807], ["In", 0.25, 0.0, 0.1807], ["Ga", 0.0, 0.75, 0.1807], ["In", 0.25, 0.5, 0.1807], ["Ga", 0.5, 0.25, 0.1807], ["In", 0.75, 0.0, 0.1807], ["Ga", 0.5, 0.75, 0.1807], ["In", 0.75, 0.5, 0.1807], ["As", 0.1151, 0.125, 0.1355], ["As", 0.385, 0.375, 0.1355], ["As", 0.1151, 0.625, 0.1355], ["As", 0.385, 0.875, 0.1355], ["As", 0.6151, 0.125, 0.1355], ["As", 0.885, 0.375, 0.1355], ["As", 0.6151, 0.625, 0.1355], ["As", 0.885, 0.875, 0.1355], ["Ga", 0.0009, 0.9962, 0.0914], ["In", 0.2572, 0.2485, 0.0882], ["Ga", 0.0052, 0.4988, 0.0914], ["In", 0.2532, 0.7471, 0.0872], ["Ga", 0.4956, 0.004, 0.09], ["In", 0.7581, 0.2389, 0.0906], ["Ga", 0.4963, 0.5041, 0.0879], ["In", 0.7462, 0.7536, 0.0893], ["As", 0.1165, 0.3761, 0.0447], ["As", 0.3915, 0.1266, 0.04], ["As", 0.1177, 0.8825, 0.0451], ["As", 0.3715, 0.6142, 0.0356], ["As", 0.618, 0.3681, 0.0477], ["As", 0.8866, 0.1073, 0.0438], ["As", 0.6103, 0.8825, 0.0452], ["As", 0.8905, 0.6243, 0.0454], ["Ga", 0.0143, 0.2306, 0.0034], ["In", 0.2288, 0.025, 0.9946], ["Ga", 0.0143, 0.7399, 0.0026], ["In", 0.2101, 0.4933, 0.9842], ["Ga", 0.5321, 0.2379, 0.9945], ["In", 0.7387, 0.0005, 0.9938], ["Ga", 0.4987, 0.7552, 0.0005], ["In", 0.7987, 0.4474, 0.013], ["O", 0.9835, 0.5552, 0.7685], ["O", 0.9526, 0.3869, 0.7106], ["O", 0.0557, 0.8115, 0.7309], ["O", 0.1707, 0.2574, 0.6939], ["O", 0.4661, 0.5388, 0.5361], ["O", 0.2883, 0.9297, 0.7268], ["O", 0.1172, 0.8291, 0.8091], ["O", 0.1678, 0.1348, 0.4752], ["O", 0.5746, 0.503, 0.6511], ["O", 0.6196, 0.1431, 0.4881], ["O", 0.3315, 0.2335, 0.5383], ["Ga", 0.5033, 0.6383, 0.8471], ["Ga", 0.3243, 0.9586, 0.6724], ["O", 0.1795, 0.6622, 0.6688], ["O", 0.8788, 0.3989, 0.4727], ["Ga", 0.5108, 0.1872, 0.8533], ["Zr", 0.5843, 0.7388, 0.7433], ["Ga", 0.0355, 0.7064, 0.7759], ["Ga", 0.7175, 0.1492, 0.9193], ["Ga", 0.8844, 0.6317, 0.587], ["Zr", 0.0164, 0.1977, 0.7126], ["O", 0.4096, 0.9366, 0.8719], ["Ga", 0.6694, 0.6221, 0.6356], ["O", 0.2057, 0.6652, 0.7703], ["O", 0.1697, 0.921, 0.6516], ["Zr", 0.3483, 0.4035, 0.5327], ["O", 0.5985, 0.7456, 0.6612], ["Ga", 0.8652, 0.8867, 0.9214], ["O", 0.0675, 0.5931, 0.4754], ["Ga", 0.1422, 0.7838, 0.9378], ["Ga", 0.8467, 0.3887, 0.529], ["O", 0.4807, 0.9952, 0.6956], ["O", 0.6153, 0.1025, 0.7496], ["Zr", 0.633, 0.7557, 0.9199], ["O", 0.4176, 0.6936, 0.7077], ["O", 0.4022, 0.3888, 0.473], ["Zr", 0.5819, 0.4906, 0.9447], ["O", 0.8135, 0.5214, 0.8387], ["Ga", 0.1471, 0.5738, 0.621], ["O", 0.744, 0.4648, 0.951], ["O", 0.7103, 0.946, 0.8188], ["Zr", 0.1424, 0.9557, 0.7639], ["O", 0.1079, 0.2391, 0.875], ["O", 0.0736, 0.0466, 0.7204], ["O", 0.1472, 0.7888, 0.883], ["O", 0.8252, 0.7775, 0.5861], ["O", 0.3891, 0.6278, 0.6136], ["O", 0.419, 0.3738, 0.592], ["O", 0.6838, 0.311, 0.6872], ["O", 0.6418, 0.1121, 0.6603], ["Zr", 0.6228, 0.9392, 0.6625], ["O", 0.4303, 0.2704, 0.6631], ["O", 0.2591, 0.0297, 0.5698], ["Zr", 0.2272, 0.2134, 0.918], ["O", 0.4945, 0.8408, 0.9493], ["O", 0.9316, 0.9209, 0.8684], ["O", 0.835, 0.187, 0.8107], ["Ga", 0.911, 0.4613, 0.6635], ["Zr", 0.768, 0.0639, 0.7735], ["O", 0.3365, 0.0822, 0.9444], ["O", 0.5756, 0.9581, 0.5255], ["O", 0.6495, 0.1516, 0.9726], ["O", 0.497, 0.8593, 0.7797], ["O", 0.049, 0.1673, 0.5674], ["Ga", 0.5574, 0.4198, 0.7882], ["O", 0.5882, 0.6457, 0.9716], ["O", 0.5007, 0.1144, 0.5797], ["O", 0.2411, 0.3647, 0.9423], ["O", 0.2587, 0.8712, 0.9574], ["O", 0.8674, 0.3421, 0.6297], ["O", 0.0582, 0.46, 0.6407], ["Ga", 0.8673, 0.38, 0.9288], ["O", 0.8231, 0.0408, 0.9356], ["Zr", 0.9225, 0.0704, 0.5444], ["Ga", 0.8219, 0.8375, 0.835], ["O", 0.8466, 0.1487, 0.7144], ["Zr", 0.5512, 0.1985, 0.7033], ["Ga", 0.6184, 0.4466, 0.7026], ["O", 0.0574, 0.0463, 0.8099], ["O", 0.7766, 0.9706, 0.5463], ["O", 0.7785, 0.7817, 0.8864], ["O", 0.1952, 0.4061, 0.5048], ["O", 0.5023, 0.3483, 0.9557], ["O", 0.9888, 0.9929, 0.4988], ["Zr", 0.7976, 0.1943, 0.6534], ["Zr", 0.1052, 0.5295, 0.5315], ["O", 0.1212, 0.1591, 0.9699], ["O", 0.2143, 0.4475, 0.7416], ["O", 0.7798, 0.1424, 0.5953], ["O", 0.3007, 0.0902, 0.6446], ["Ga", 0.2622, 0.1014, 0.5183], ["O", 0.5632, 0.7816, 0.8622], ["O", 0.7176, 0.421, 0.7788], ["O", 0.6814, 0.7108, 0.7908], ["Ga", 0.4425, 0.7318, 0.6512], ["O", 0.9958, 0.1707, 0.6478], ["Zr", 0.774, 0.3472, 0.8322], ["Zr", 0.4331, 0.949, 0.5669], ["Zr", 0.1368, 0.0689, 0.616], ["O", 0.5975, 0.9206, 0.6019], ["O", 0.7026, 0.7234, 0.5079], ["O", 0.2262, 0.5015, 0.5783], ["Ga", 0.9653, 0.5084, 0.8581], ["O", 0.5086, 0.3732, 0.7359], ["Ga", 0.1029, 0.8018, 0.6759], ["Zr", 0.0371, 0.3075, 0.6048], ["O", 0.0953, 0.5745, 0.8421], ["O", 0.9958, 0.9737, 0.5938], ["O", 0.8776, 0.9445, 0.76], ["O", 0.7406, 0.8435, 0.9584], ["O", 0.9935, 0.3989, 0.5535], ["Ga", 0.3794, 0.6593, 0.5548], ["O", 0.8226, 0.2052, 0.5206], ["O", 0.3935, 0.8685, 0.6319], ["O", 0.9587, 0.7904, 0.6581], ["Zr", 0.6726, 0.8247, 0.5545], ["O", 0.8466, 0.686, 0.7258], ["Ga", 0.3785, 0.9349, 0.927], ["Zr", 0.8606, 0.8421, 0.7119], ["O", 0.6812, 0.8662, 0.7198], ["Zr", 0.2107, 0.6874, 0.8376], ["Zr", 0.7953, 0.5918, 0.7763], ["O", 0.0639, 0.2754, 0.7702], ["Ga", 0.8962, 0.882, 0.6183], ["O", 0.9464, 0.3635, 0.8334], ["O", 0.2816, 0.0199, 0.7959], ["O", 0.9014, 0.324, 0.9804], ["O", 0.3573, 0.1943, 0.8681], ["O", 0.3544, 0.6443, 0.8602], ["O", 0.6086, 0.5664, 0.4661], ["O", 0.4916, 0.0655, 0.8159], ["O", 0.9687, 0.4804, 0.9122], ["Zr", 0.2733, 0.6018, 0.7188], ["Zr", 0.4264, 0.0153, 0.7587], ["O", 0.4607, 0.7888, 0.5504], ["Zr", 0.6458, 0.5531, 0.5279], ["O", 0.186, 0.0223, 0.8818], ["O", 0.9905, 0.8265, 0.9534], ["O", 0.3816, 0.0054, 0.505], ["O", 0.6866, 0.3894, 0.5273], ["O", 0.8275, 0.5488, 0.5447], ["Zr", 0.6622, 0.1057, 0.549], ["Ga", 0.3142, 0.0473, 0.8504], ["O", 0.6395, 0.6537, 0.5816], ["Ga", 0.5499, 0.9195, 0.8336], ["O", 0.8997, 0.7287, 0.8055], ["O", 0.7992, 0.9411, 0.6581], ["O", 0.3348, 0.4751, 0.6777], ["O", 0.3936, 0.1808, 0.7375], ["O", 0.0419, 0.6347, 0.583], ["Ga", 0.0577, 0.428, 0.7521], ["Ga", 0.0827, 0.9296, 0.8561], ["O", 0.5023, 0.5606, 0.7983], ["O", 0.5824, 0.3158, 0.831], ["O", 0.781, 0.2843, 0.8956], ["O", 0.1988, 0.2496, 0.6107], ["Ga", 0.4272, 0.4789, 0.6321], ["O", 0.8238, 0.5784, 0.6388], ["O", 0.2488, 0.6579, 0.5215], ["Zr", 0.0202, 0.2079, 0.8261], ["O", 0.5806, 0.5789, 0.8931], ["Zr", 0.3111, 0.3165, 0.7099], ["Zr", 0.369, 0.2101, 0.6056], ["O", 0.6574, 0.5797, 0.7266], ["O", 0.6082, 0.1079, 0.8845], ["O", 0.1285, 0.6562, 0.9727]]}, "definitions": "The barrier for holes is the channel's valence edge less the insulator's, and that for electrons is the insulator's conduction edge less the channel's. By our own rule, the glass's valence edge passes over one filled level for every 20 anions, which in oxides usually puts it 0.2 to 0.7 eV under the highest, and with nitrogen can put it further. Its conduction edge passes over up to as many empty levels that are spread over fewer than ten atoms.", "run_times": ["r²SCAN and HSE06 on the channel's crystal in our DFT code (8 atoms): 279 s on 16 vCPUs (AMD EPYC).", "melt, quench and vibrations of the glass with PET-MAD, 6 runs (110 atoms): 1,661 to 1,994 s each on 4 vCPUs (AMD EPYC).", "r²SCAN relaxation of the glass in our DFT code, 6 runs (110 atoms): 145 to 671 s each on 16 vCPUs (AMD EPYC, Intel Xeon).", "levels of the glass in our DFT code, once with HSE06 and twice with dielectric-dependent PBE0, 6 runs (110 atoms): 253 to 833 s each on 16 vCPUs (AMD EPYC, Intel Xeon).", "melt and quench of the insulator on the channel with PET-MAD, 10 runs (254 atoms): 651 to 1,298 s each on 16 vCPUs (AMD EPYC, Intel Xeon).", "r²SCAN relaxation of the stack in our DFT code, 10 runs (254 atoms): 235 to 556 s each on 16 vCPUs (AMD EPYC, Intel Xeon)."]}